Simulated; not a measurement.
{"film": "amorphous In–Ga–Zn oxide (In:Ga:Zn = 4:2:3)", "defect": "a proton", "series": "Protons in whole cells of amorphous In–Ga–Zn oxides, from film to film", "method": "Plane-wave PAW DFT in our DFT code, at the one k-point (¼, ¼, ¼) and at the film's own fixed lattice. r²SCAN found the structures, with the middle of a smooth cutoff at 330 eV in the searches and then at 540 eV. HSE06, DD-PBE0 and HISS are single points at those structures, at 510 eV. DD-PBE0 has 1/ε∞ = 0.267 of exact exchange, by the film's calculated ε∞, and HISS is a double range-separated hybrid. An even number of electrons was relaxed without spin, and then tested for a lower magnetic state in r²SCAN, but not in the hybrids. \"HSE06, relaxed\" has each structure converged again in HSE06. The search alone was at the k-point (½, ½, ½). A site is named by the metals about its O in the perfect film. The proton was relaxed from three starts on every O, and from more on the lower ones, with no anneal of the film. The hydride was relaxed in holes throughout the cell, and again about the lowest. A minimum or a hop wasn't kept if its atoms that move over 0.5 Å are 20 or more, and form a chain across the cell, and so join their own images. A glass can relax for good when it's disturbed. So at low or limiting minima the defect was undone and the film relaxed, and any gain of over 0.05 eV was added back there, and at each minimum that is nearer to that film than to the first. That test can miss a gain, so a low site may still owe some of its depth to one. It can also find a gain that a form hadn't taken, which puts that form too high. At −1, H was also searched throughout the cell as a hydroxyl beside two electrons that metals trap, mostly by drawing two metals together as the O between them made way. That search was at (¼, ¼, ¼), and passed over any form whose undoing left the glass itself lower. Each such form has its own correction for images. It had no hops, so how fast it arises is unknown. The table's energies are r²SCAN single points at 540 eV on the search's structures. An O's lowest minimum may also be one that the search for hops came upon, and the low sites were searched hardest. The cell's lowest were relaxed again at 540 eV. A linear fit of ours, of the hybrids' energies to interatomic distances, then picked any further minima of charge +1 that a hybrid might put under the lowest, and up to three of those were converged too. One was passed over if it lay in another relaxed film, or if its own or a neighbour's undoing showed a gain in r²SCAN, or by that fit one of over half its depth in a hybrid. No value is the fit's. A formation energy has the Fermi level at the same method's conduction edge, with the atoms at rest, counts O from ½O₂ and H from ½H₂, and has Kumagai and Oba's correction for a charge's images, as the mean over the cell's converged structures at that charge. The level is the Fermi level at which the lowest forms that were found at the two charges tie, wherever they lie in the cell. It's counted from that edge, so one in the gap is negative. Lengths, charges and harmonic wavenumbers are r²SCAN's. In, Ga and Zn count as bonded to O within 2.65, 2.35 and 2.5 Å, and to H within 2.45, 2.2 and 2.25. A bond to O is broken or made if it passes that by 0.15 Å on both sides.", "film's_making": "The film is modelled by 6 cubic, periodic and stoichiometric cells of 168 atoms, with no surface and no hydrogen of their own. A learned potential cooled each from a melt, at 10 K/ps from 1,900 to 700 K, at no pressure. 2 more of this film's cells were dropped for beginning to crystallise. r²SCAN relaxed the cells to zero pressure, though a cube keeps a shear stress of about 1 GPa, and aged them: it put a vacancy (neutral, and +2) or a proton at each O, or a hydride beside each metal atom, relaxed, undid that and relaxed again, and kept any form that was over 0.04 eV lower with no O–O or metal–metal bond. A wider search can still find lower ones. A sputtered or ALD film isn't made so, and its structure may differ.", "known_errors": "In six cells of different compositions, r²SCAN's search for the proton went on with more starts at every O and about 70% more hops, which lowered the lowest site in one, by 0.06 eV. An anneal by a learned potential, of 32 ps at up to 900 K, then led to a deeper site in two, by 0.12 and 0.18 eV (9 and 15% of the long-range barrier), or in all six, by up to 0.5, if changes that span the cell count. None of those cells was of lowered density. Some of a site's depth in a hybrid may be a gain of the film's that r²SCAN lacks. The remaining tests were of defects at single sites in such films. Forms in five compositions were relaxed again in cells eight times as large, in r²SCAN at the lower cutoff and with no new search. Some bare vacancies then gave their electrons to the band, and fell by 0.4 to 1.5 eV (30% of r²SCAN's gap or more), so the small cell can hold forms that a film wouldn't. They were all three neutral ones whose filled level lay within 0.3 eV of the conduction edge, three of 13 from there to 0.7, and seven of nine at +1 within 0.6, but none of 13 deeper forms. With electrons kept at the defect, 39 levels moved by 0.05 eV (root mean square; 4% of that gap), and 81 formation energies by 0.06, but 20 others, in which more than five atoms move over 0.5 Å, by 0.18 (15%). At the same structures, 16 r²SCAN levels differed in VASP by 0.04 eV, and 40 formation energies by 0.07 (root mean squares; 3 and 5% of the gap). From each method's conduction edge, 29 levels lay on average 0.57 eV higher in r²SCAN than in the RPA with G₀W₀'s edge, and 0.40 higher in HSE06 (19 and 14% of G₀W₀'s gap). DD-PBE0's and HISS's differed from the RPA's by 2 and 5% of it (root mean squares), though their gaps are 17% wider. Those tests were made before the hydroxyl was searched at −1. With about twice the starts its energy stayed within 0.05 eV at 17 of 24 sites, fell at six, by up to 0.3 eV (about 25% of r²SCAN's gap), and rose at one, by 0.4. A site then also starts from the whole cell's other minima, which lowered about one in eight, by a median of 0.3 eV and up to 1.2. Others may be missed by as much. In cells eight times as large, 20 forms with two electrons trapped beside one H were relaxed again too. Five of the nine whose filled level lay over r²SCAN's conduction edge or within 0.3 eV of it gave them to the band, but none of 11 deeper ones. With their electrons kept, their levels moved by 0.05 eV (root mean square; 3% of r²SCAN's gap). With the hydroxyl, 13 r²SCAN levels differed in VASP by 0.02 eV (2% of the gap), and 11 lay on average 0.57 eV over the RPA's, HSE06's 0.36 over, DD-PBE0's 0.04 under and HISS's 0.06 over (19, 12, 1 and 2% of G₀W₀'s gap). The correction for images puts its whole charge at the H, which by a model of two point charges lowers its level by about 0.02 eV.", "lab_check": "We found no measured thermodynamic level or formation energy of this defect in an amorphous film, so those and their trends with composition are unchecked. r²SCAN and HSE06 make H a shallow donor in crystalline ZnO, In₂O₃ and β-Ga₂O₃, as H or muonium is observed to be, while DD-PBE0 and HISS put its (+1/−1) level 0.3 eV under β-Ga₂O₃'s conduction edge. In dense amorphous InGaZnO₄ each method makes the lowest H⁺ stabler than the lowest H⁻ up to the conduction edge, in all eight cells, and in HSE06 no neutral atom was stable at any of 58 sites, as measured carriers and muons imply. A hydroxyl beside two trapped electrons, which was searched after that check, is stabler than the cell's lowest H⁺ at the edge in one of them in DD-PBE0 and HISS, and in none in r²SCAN or HSE06. With no bar set, H⁻'s filled level there (at the 50 or so sites where it stood out from the valence band) was on average 27% shallower in HSE06 than a measured state that grows with H but may be OH's, and 3 to 6% deeper in HISS and DD-PBE0. Five of hydrogen's harmonic wavenumbers in crystalline ZnO and In₂O₃ were 5.3% from measured ones in r²SCAN (root mean square, with the stretches' anharmonicity taken out), which just misses our bar of 5%. HSE06's gap of amorphous InGaZnO₄ is 21% under measured ones, and DD-PBE0's and HISS's are 8 to 9% over.", "cell": {"name": "cell 1", "atoms": "In32 Ga16 Zn24 O96", "side_Å": 12.83, "film's_density_g/cm³": 6.04, "defects_per_cm³": "5e+20"}, "table_in_r²SCAN": {"columns": "the O and its metals; and at its lowest minimum, H's distances to that O and to the next in Å, the furthest move of an atom of the film in Å, and the energy. Energies are in eV, over the table's lowest.", "rows": ["72 In3Ga 1.052 1.46 0.9 1.47", "73 InGaZn2 1.016 1.59 1.0 0.77", "74 In4 0.986 1.86 0.4 0.97", "75 In3Zn 0.992 1.70 0.7 1.22", "76 InGaZn2 0.967 2.38 0.5 0.79", "77 In2Zn2 0.985 1.72 0.6 0.90", "78 InGaZn 0.985 1.74 0.2 1.09", "79 Zn4 0.971 2.25 1.4 0.28", "80 In3Zn 0.973 2.27 0.8 0.76", "81 In3Zn 1.005 1.65 0.6 0.46", "82 In2Ga 0.982 1.93 0.4 0.84", "83 Ga2Zn2 0.997 1.77 1.0 1.33", "84 In2Ga 1.010 1.65 0.6 0.27", "85 InZn3 1.027 1.50 1.1 0.69", "86 InGaZn 0.991 1.65 0.5 0.23", "87 InGa2 1.009 1.70 0.6 1.21", "88 In2Ga 1.003 1.61 0.7 1.58", "89 In2Ga 0.970 2.47 0.6 1.08", "90 In2Ga 0.974 2.14 0.2 0.69", "91 InGaZn2 1.033 1.46 0.7 0.36", "92 InGaZn 0.972 2.37 0.7 0.98", "93 In3 0.976 2.01 1.1 0.63", "94 In2GaZn 0.984 1.85 1.0 0.94", "95 InZn3 0.975 2.36 0.8 1.26", "96 In2Zn 0.985 2.03 0.6 0.64", "97 In3Zn 0.979 1.98 0.6 1.15", "98 In2Zn2 0.969 2.40 0.7 1.19", "99 InGa2 0.976 2.00 0.8 0.78", "100 InGaZn 0.987 1.72 0.4 0.64", "101 In2Zn2 0.985 1.92 0.6 0.78", "102 In3Ga 0.978 2.29 0.8 1.12", "103 In4 0.973 2.02 0.8 1.09", "104 InZn3 0.982 1.72 1.6 0.33", "105 Ga2Zn 0.990 1.93 0.6 0.80", "106 In2Zn 0.991 1.81 0.6 0.91", "107 In2Ga 0.981 1.97 0.5 1.45", "108 InGa2Zn 0.978 1.98 1.0 0.77", "109 In2Zn2 0.969 2.62 1.4 0.50", "110 In3Zn 0.986 1.84 1.0 0.64", "111 In3 0.971 2.55 0.5 0.53", "112 In3Zn 0.986 1.91 0.7 1.01", "113 InGa2 0.987 1.66 0.4 0.84", "114 In2Zn2 0.969 2.21 1.5 0.56", "115 InGa2Zn 1.007 1.60 0.7 1.38", "116 InGaZn 1.035 1.48 0.7 0.70", "117 In3Zn 0.987 1.91 0.5 0.52", "118 In2Zn2 0.990 1.76 0.5 1.05", "119 In3 0.984 2.06 0.7 0.94", "120 InGaZn 0.993 1.85 0.2 1.44", "121 In2Ga2 1.017 1.54 1.4 1.08", "122 InGa2 0.986 1.95 0.5 1.45", "123 In3Zn 0.990 1.83 0.7 1.52", "124 InGa2 1.052 1.43 0.6 0.73", "125 InGa2Zn 0.987 1.94 0.7 1.20", "126 InGaZn 1.026 1.48 0.2 0.03", "127 InZn2 1.007 1.55 0.9 0.00", "128 In3Ga 0.990 1.82 0.8 1.51", "129 InZn2 0.991 1.76 0.4 0.23", "130 In2GaZn 0.986 1.89 0.8 1.17", "131 In2Ga 1.010 1.67 0.3 0.30", "132 InGaZn2 0.986 1.76 0.4 1.28", "133 InGa2 1.007 1.74 0.8 1.23", "134 In2Ga 0.973 2.02 0.3 0.86", "136 In2Ga2 0.980 1.96 1.1 0.87", "137 InGaZn2 1.005 1.62 0.4 1.28", "138 In2Zn2 0.974 2.11 1.2 0.80", "139 In3Zn 0.975 2.03 0.6 0.60", "140 In4 0.997 1.67 0.7 1.06", "141 In2Zn2 1.032 1.44 0.7 0.61", "142 InGa2Zn 0.969 2.48 1.1 1.33", "143 In3Zn 0.972 2.38 1.8 1.13", "144 GaZn3 1.028 1.53 0.8 0.86", "145 In3Zn 1.006 1.69 0.3 1.09", "146 Ga2Zn2 0.976 2.02 0.9 1.26", "147 In2Zn 1.073 1.38 0.5 0.48", "148 In3Zn 0.987 1.90 0.7 1.46", "149 In2Ga 1.006 1.78 0.6 0.71", "150 InGaZn 1.054 1.40 0.3 0.71", "151 In2Zn2 0.986 1.78 0.3 0.85", "152 In3Zn 0.973 1.97 0.7 0.66", "153 In2Ga 0.974 2.22 0.7 0.97", "154 In3Zn 0.978 1.91 0.5 1.14", "155 InGa2Zn 0.992 1.76 0.9 1.20", "156 InZn3 0.991 1.88 0.6 0.70", "157 In2Ga 0.978 1.87 0.3 1.38", "158 In2Zn2 0.994 1.68 1.2 0.56", "159 In2Ga2 0.981 1.76 0.5 1.11", "160 In3Zn 0.969 2.24 0.9 0.75", "161 In3 0.973 2.10 0.5 0.93", "162 In2GaZn 0.974 2.15 0.5 1.14", "163 In2GaZn 0.980 1.97 0.7 1.08", "164 GaZn3 0.980 2.09 1.0 0.89", "165 InGaZn 0.977 1.96 0.9 0.63", "166 In2GaZn 1.014 1.66 1.1 0.91"], "mean_eV": 0.9, "standard_deviation_eV": 0.35, "mean_by_metals_eV": {"In2Zn": "0.68 at 3 sites", "InGaZn": "0.72 at 9 sites", "InZn3": "0.75 at 4 sites", "In3": "0.76 at 4 sites", "In2Zn2": "0.78 at 10 sites", "InGaZn2": "0.89 at 5 sites", "In2Ga": "0.92 at 11 sites", "In3Zn": "0.94 at 15 sites", "In2Ga2": "1.02 at 3 sites", "In4": "1.04 at 3 sites", "InGa2": "1.04 at 6 sites", "In2GaZn": "1.05 at 5 sites", "InGa2Zn": "1.18 at 5 sites", "In3Ga": "1.37 at 3 sites"}}, "O_on_which_no_minimum_was_kept": {"InGaZn2": 1, "In2Ga": 1}, "cell's_gap_eV": {"r²SCAN": 1.17, "HSE06": 2.24, "DD-PBE0": 3.1, "HISS": 3.19, "HSE06, relaxed": 2.29}, "lowest_at_charge_+1": [{"site": "O 127 (InZn2)", "its_metals_in_the_perfect_film_(and_how_many_O_each_has)": "Zn at 1.93 Å (4 O), Zn at 2.02 Å (4 O), In at 2.06 Å (5 O)", "hydrogen_is": "a hydroxyl", "hydrogen": [{"nearest_O_Å": 1.007, "next_O_Å": 1.55, "between_those_O_Å": 2.55, "nearest_O's_metals": "Zn at 1.95 Å (4 O), In at 2.10 Å (5 O)", "Bader_charge_e": 0.62}], "H's_wavenumbers_cm⁻¹": [2852, 1229, 1004], "film's_change": {"furthest_move": "Zn by 0.89 Å", "move_over_0.5_Å": "1 Zn", "bonds_broken": "1 Zn–O", "bonds_made": "1 Zn–O"}, "atoms_within_3.5_Å_xyz": "H 0.00 0.00 0.00; O 0.11 -0.38 0.93; O -0.47 0.52 -1.38; Zn 1.97 -0.92 1.14; Zn -2.14 -0.40 -1.18; In -0.66 1.15 2.14; Zn 0.90 -0.19 -2.54; In -0.56 2.58 -1.15; In 0.28 -2.96 -0.68; O -1.60 2.48 0.78; O -1.69 -2.35 -1.22; O 2.12 -2.37 -0.07; O 1.18 3.01 -0.11; O 3.17 0.55 0.81", "formation_energy_eV": {"r²SCAN": -1.4, "HSE06": -1.28, "DD-PBE0": -0.92, "HISS": -0.96, "HSE06, relaxed": -1.25}}, {"site": "O 126 (InGaZn)", "its_metals_in_the_perfect_film_(and_how_many_O_each_has)": "Ga at 1.84 Å (4 O), Zn at 1.89 Å (4 O), In at 2.20 Å (6 O)", "hydrogen_is": "a hydroxyl", "hydrogen": [{"nearest_O_Å": 1.026, "next_O_Å": 1.48, "between_those_O_Å": 2.5, "nearest_O's_metals": "Ga at 1.91 Å (4 O), Zn at 1.96 Å (4 O), In at 2.48 Å (6 O)", "Bader_charge_e": 0.64}], "H's_wavenumbers_cm⁻¹": [2523, 1270, 1141], "film's_change": {"furthest_move": "O by 0.22 Å"}, "atoms_within_3.5_Å_xyz": "H 0.00 0.00 0.00; O 0.79 0.21 0.62; O -1.19 -0.43 -0.77; Ga 0.17 0.73 2.35; Zn -1.95 -1.43 0.91; Zn 2.09 1.52 -0.05; Ga -2.30 1.03 -0.99; In -0.19 -1.06 -2.57; O -0.35 -2.47 1.49; O -1.46 -0.11 2.53; In 1.76 -1.85 1.58; O -2.22 1.92 0.65; O 0.74 2.94 -0.84; O 1.64 -2.99 -0.16; Ga -0.20 -3.40 -0.09; O 1.65 -0.18 3.02; O 2.02 -1.11 -2.57", "formation_energy_eV": {"r²SCAN": -1.37, "HSE06": -1.23, "DD-PBE0": -0.87, "HISS": -0.91, "HSE06, relaxed": -1.2}}], "lowest_H⁻_at_charge_−1,_from_159_starts": [{"hydrogen_is": "H on metal", "hydrogen": [{"nearest_O_Å": 2.509, "its_metals": "Zn at 1.60 Å (3 O), Ga at 1.77 Å (4 O)", "Bader_charge_e": -0.43}], "H's_wavenumbers_cm⁻¹": [1732, 1090, 625], "film's_change": {"furthest_move": "Zn by 0.70 Å", "move_over_0.5_Å": "1 Zn and 1 O"}, "atoms_within_3.5_Å_xyz": "H 0.00 0.00 0.00; Zn 0.18 -0.08 -1.59; Ga -0.73 -1.32 0.91; O -0.84 -0.11 2.36; O -2.02 -1.52 -0.38; O 0.84 -2.32 0.67; O 1.36 1.54 1.64; O 1.67 1.02 -1.99; O -2.23 1.74 0.11; O -1.42 0.23 -2.70; Ga 0.88 0.32 2.93; O 0.39 -1.89 -2.51; In -2.91 0.23 -1.22", "formation_energy_eV": {"r²SCAN": 1.0, "HSE06": 0.93, "DD-PBE0": 0.56, "HISS": 0.61, "HSE06, relaxed": 0.87}}, {"hydrogen_is": "H on metal", "hydrogen": [{"nearest_O_Å": 2.613, "its_metals": "Zn at 1.61 Å (3 O), Zn at 1.87 Å (4 O)", "Bader_charge_e": -0.44}], "H's_wavenumbers_cm⁻¹": [1579, 865, 582], "film's_change": {"furthest_move": "Zn by 0.65 Å", "move_over_0.5_Å": "1 Zn and 1 O", "bonds_broken": "2 Zn–O", "bonds_made": "1 Zn–O"}, "atoms_within_3.5_Å_xyz": "H 0.00 0.00 0.00; Zn 0.46 1.50 -0.39; Zn -0.53 -1.13 -1.40; O -2.36 -0.91 -0.65; O 0.68 -2.48 -0.61; Zn -2.37 1.01 -0.66; O 0.58 -0.17 -2.71; O 1.94 1.88 0.95; O -0.49 1.76 2.24; Zn -0.82 -0.02 2.79; O -1.22 2.53 -0.77; Ga 2.44 -2.01 -0.29; Zn 2.33 0.69 -2.23; O 3.21 -0.27 -0.78; Zn -2.42 -2.12 0.94; O 1.68 2.41 -1.72; Ga 3.18 0.54 1.14; O 2.90 -1.31 1.45", "formation_energy_eV": {"r²SCAN": 1.14, "HSE06": 1.06, "DD-PBE0": 0.68, "HISS": 0.68, "HSE06, relaxed": 1.02}}], "level_(+1/−1)_with_H⁻_alone_at_−1,_from_the_conduction_edge_eV": {"r²SCAN": 1.2, "HSE06": 1.1, "DD-PBE0": 0.74, "HISS": 0.79, "HSE06, relaxed": 1.06}, "methods_agree_on_its_sign": true, "lowest_hydroxyls_beside_two_trapped_electrons_at_charge_−1,_from_405_starts": [{"hydrogen_is": "a hydroxyl", "hydrogen": [{"nearest_O_Å": 0.982, "next_O_Å": 1.83, "between_those_O_Å": 2.78, "nearest_O's_metals": "Zn at 1.96 Å (5 O), Zn at 1.97 Å (5 O), In at 2.63 Å (4 O)", "Bader_charge_e": 0.61}], "trapped_electrons": {"of_the_highest_filled_level": "In with 4 O has 21% (and gains 0.65 e), Zn with 3 O has 17% (and gains 0.37 e)", "closest_of_those_metals": "In–Zn at 2.67 Å, against 3.29 in the perfect film"}, "H's_wavenumbers_cm⁻¹": [3363, 1010, 734], "film's_change": {"furthest_move": "O by 1.00 Å", "move_over_0.5_Å": "3 O, 1 Zn and 1 In", "bonds_broken": "1 In–O and 1 Zn–O", "bonds_made": "1 Zn–O"}, "atoms_within_3.5_Å_xyz": "H 0.00 0.00 0.00; O -0.48 0.85 0.06; O 0.53 -1.72 0.37; Zn -2.36 0.75 -0.54; Ga -1.26 -2.19 0.55; Zn -0.22 2.15 1.51; In 1.03 -1.03 2.32; Zn 1.28 1.24 -2.16; O 1.54 -0.82 -2.21; O -2.76 -1.16 0.27; O 2.73 -0.17 1.26; O -1.10 -1.47 2.45; O 0.77 0.99 2.98; O -2.43 -0.21 -2.34; In -0.52 3.05 -1.38; In 1.07 -3.03 -1.27; O 3.00 1.39 -1.04; O -1.13 -2.99 -1.38", "formation_energy_eV": {"r²SCAN": 0.93, "HSE06": 0.82, "DD-PBE0": 0.47, "HISS": 0.6, "HSE06, relaxed": 0.76}, "notes": ["Here, in r²SCAN, the highest filled level lies over the conduction edge or within 0.3 eV of it, so in a larger cell the band may take its electrons."]}, {"hydrogen_is": "a hydroxyl", "hydrogen": [{"nearest_O_Å": 0.98, "next_O_Å": 1.67, "between_those_O_Å": 2.63, "nearest_O's_metals": "Zn at 1.91 Å (3 O), Ga at 1.94 Å (5 O)", "Bader_charge_e": 0.62}], "trapped_electrons": {"of_the_highest_filled_level": "Zn with 3 O has 18% (and gains 0.40 e), In with 5 O has 17% (and gains 0.60 e)", "closest_of_those_metals": "Zn–In at 2.79 Å, against 3.24 in the perfect film"}, "H's_wavenumbers_cm⁻¹": [3354, 1184, 739], "film's_change": {"furthest_move": "O by 2.38 Å", "move_over_0.5_Å": "1 O", "bonds_broken": "2 In–O", "bonds_made": "1 Ga–O"}, "atoms_within_3.5_Å_xyz": "H 0.00 0.00 0.00; O -0.50 -0.62 -0.57; O 0.71 0.84 1.25; Ga -1.34 -2.02 0.48; Zn -0.14 -0.46 -2.44; O -1.49 -0.82 1.96; Ga 0.22 -0.40 2.55; Ga -0.21 2.41 1.40; O 2.88 -0.53 0.00; Zn 2.59 1.21 0.81; O 0.21 -3.07 0.30; O -2.98 1.09 -0.31; O -0.45 3.16 -0.24; In 0.73 2.19 -2.25; O 1.21 -1.91 2.62", "formation_energy_eV": {"r²SCAN": 0.98, "HSE06": 0.81, "DD-PBE0": 0.46, "HISS": 0.63, "HSE06, relaxed": 0.75}}, {"hydrogen_is": "a hydroxyl", "hydrogen": [{"nearest_O_Å": 1.001, "next_O_Å": 1.62, "between_those_O_Å": 2.62, "nearest_O's_metals": "Zn at 2.01 Å (5 O), Zn at 2.04 Å (5 O), In at 2.20 Å (6 O)", "Bader_charge_e": 0.61}], "trapped_electrons": {"of_the_highest_filled_level": "Ga with 3 O has 22% (and gains 0.66 e), Zn with 3 O has 19% (and gains 0.36 e)", "closest_of_those_metals": "Ga–Zn at 2.34 Å, against 3.81 in the perfect film"}, "H's_wavenumbers_cm⁻¹": [2978, 1225, 1069], "film's_change": {"furthest_move": "Ga by 1.01 Å", "move_over_0.5_Å": "1 Ga, 1 Zn and 1 O", "bonds_broken": "1 Ga–O"}, "atoms_within_3.5_Å_xyz": "H 0.00 0.00 0.00; O 0.16 -0.54 0.83; O -0.16 0.90 -1.33; Zn 0.01 1.00 2.17; Ga 1.52 1.67 -0.82; Zn -1.44 -1.75 0.82; In -1.94 -0.15 -1.76; In 2.06 -1.58 0.45; O 1.13 2.27 0.95; O -2.73 0.00 0.19; O 2.70 0.15 -0.62; O -1.33 -2.17 -1.17; O -1.47 2.20 1.76; O 1.81 -2.27 -1.58", "formation_energy_eV": {"r²SCAN": 1.1, "HSE06": 1.02, "DD-PBE0": 0.68, "HISS": 0.82, "HSE06, relaxed": 0.97}, "notes": ["Here, in r²SCAN, the highest filled level lies over the conduction edge or within 0.3 eV of it, so in a larger cell the band may take its electrons."]}], "that_level_with_the_lower_of_H⁻_and_a_hydroxyl_beside_two_trapped_electrons_eV": {"r²SCAN": 1.17, "HSE06": 1.04, "DD-PBE0": 0.69, "HISS": 0.78, "HSE06, relaxed": 1.0}, "methods_agree_on_that_one's_sign": true, "note_on_it": "In r²SCAN it rests on a shallow trap, whose electrons the band may take in a larger cell.", "notes": ["The defect was undone at 55 minima of charge +1, and the film gained under 0.05 eV at each."], "run_times": ["rough r²SCAN relaxations of a search, in our DFT code, 55 runs (168 to 169 atoms): 52 to 611 s each on 8 vCPUs (AMD EPYC).", "r²SCAN single points at the search's sites, with the search for lower states, in our DFT code, 4 runs (169 atoms): 89 to 122 s each on one H200.", "r²SCAN single points at the search's sites, with the search for lower states, in our DFT code (169 atoms): 15 s on one H100.", "rough r²SCAN relaxations of a search, in our DFT code, 21 runs (169 atoms): 15 to 64 s each on one H200.", "r²SCAN relaxation and single point, in our DFT code, 7 runs (168 to 169 atoms): 13 to 18 s each on one H200.", "single points in HSE06, DD-PBE0, HISS, with the search for lower states, in our DFT code, 18 runs (168 to 169 atoms): 37 to 73 s each on one H200.", "HSE06 relaxation and single point, in our DFT code, 7 runs (168 to 169 atoms): 23 to 34 s each on one H200.", "single points in r²SCAN, HSE06, DD-PBE0, HISS, with the search for lower states, in our DFT code (168 atoms): 123 s on one H200.", "single points in HSE06, with the search for lower states, in our DFT code (168 atoms): 40 s on one H200.", "the whole cell's rough r²SCAN force constants, by finite differences, in our DFT code, 15 runs (169 atoms): 121 to 188 s each on one H200.", "r²SCAN saddle search and single point, in our DFT code, 11 runs (169 atoms): 13 to 19 s each on one H200.", "HSE06 saddle search and single point, in our DFT code, 11 runs (169 atoms): 29 to 73 s each on one H200.", "the molecule H₂ in each method, in our DFT code (2 atoms): 179 s on 8 vCPUs (AMD EPYC).", "r²SCAN saddle search and single point, in our DFT code, 3 runs (169 atoms): 248 to 1,482 s each on 8 vCPUs (AMD EPYC, Intel Xeon).", "single points in HSE06, DD-PBE0, HISS, with the search for lower states, in our DFT code, 6 runs (169 atoms): 40 to 63 s each on one H100.", "HSE06 saddle search and single point, in our DFT code, 3 runs (169 atoms): 31 to 34 s each on one H100.", "the whole cell's rough r²SCAN force constants, by finite differences, in our DFT code, 3 runs (169 atoms): 147 to 170 s each on one H100.", "r²SCAN force constants by finite differences, in our DFT code, 6 runs (169 atoms): 10 to 18 s each on one H200.", "rough r²SCAN relaxations of a search, in our DFT code, 107 runs (168 to 169 atoms): 136 to 4,225 s each on 4 vCPUs (AMD EPYC, Intel Xeon).", "r²SCAN relaxation and single point, in our DFT code, 3 runs (169 atoms): 214 to 717 s each on 8 vCPUs (Intel Xeon).", "HSE06 relaxation and single point, in our DFT code, 3 runs (169 atoms): 34 to 39 s each on one H100.", "r²SCAN force constants by finite differences, in our DFT code, 3 runs (169 atoms): 492 to 989 s each on 8 vCPUs (Intel Xeon)."]}